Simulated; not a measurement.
{"formula": "K4Si23", "space_group": "Pm-3n", "property": "sound speeds, the Debye temperature, and rough estimates of the thermal conductivity", "method": {"name": "Christoffel's equation for sound, starting from the crystal as relaxed in revPBE+D3", "program": "dft", "run_in": "revPBE+D3", "by_quantity": ["Debye temperature, longitudinal speed of sound, transverse speed of sound: revPBE+D3, from the elastic constants"], "in_general": "The elastic constants, from strained cells in the ground state's own method, give the speeds and the Debye temperature. Cahill's model gives the conductivity of a glass, and Slack's formula a rough one for the crystal, with no scattering calculated and the anharmonicity guessed from Poisson's ratio. In our test on 51 measured crystals, with r²SCAN's elastic constants, Slack's was typically off by a factor of 2.6, either way. The ground state's own program gives the stresses. Our own scripts fit the elastic constants to them, and apply the published formulas."}, "structure": {"cell": {"a": 10.185}, "sites": [["K", "2a", 0, 0, 0], ["K", "6c", 0.25, 0, 0.5], ["Si", "6d", 0.25, 0.5, 0], ["Si", "16i", 0.1847, 0.1847, 0.1847], ["Si", "24k", 0, 0.118, 0.3074]], "relaxed_in": "revPBE+D3", "starting_structure": "a calculated one from the Materials Project"}, "values": {"longitudinal_sound_speed_of_a_polycrystal_in_km/s": 7.94, "shear_sound_speed_of_a_polycrystal_in_km/s": 4.77, "Debye_mean_of_the_sound_speeds_in_km/s": 5.27, "highest_sound_speed_in_any_direction_in_km/s": 8.12, "lowest_sound_speed_in_any_direction_in_km/s": 4.46, "acoustic_impedance_of_a_polycrystal_in_MRayl": 20.0, "Debye_temperature_from_the_elastic_constants_in_K": 582, "least_lattice_thermal_conductivity_at_300_K_by_Cahill's_model_in_W/(m_K)": 1.09, "lattice_thermal_conductivity_at_300_K_by_Slack's_formula_in_W/(m_K)": null}, "notes_on_the_results": {"notes": ["Sound, from the elastic constants by the DFT code's revPBE+D3: in a polycrystal 7.94 km/s lengthwise and 4.77 in shear, from a bulk modulus of 82.4 GPa, a shear modulus of 57.4 GPa and a density of 2.52 g/cm³. Its acoustic impedance is 20.0 MRayl.", "The three waves' speeds in km/s are 7.69, 4.99 and 4.99 along a. Over all directions they range from 4.46 to 8.12.", "Debye temperature: 582 K, from a mean speed of 5.27 km/s, which is over the single crystal's directions and weights the slowest waves most.", "Cahill's model gives 1.09 W/(m K) at 300 K for the conductivity that its lattice would have as a glass, which is roughly the least that it could have.", "In revPBE+D3 it is a metal, whose electrons carry and scatter heat, so Slack's estimate is left out."]}, "run_times": {"this_calculation": ["revPBE+D3 relaxation in a fixed cell for the elastic constants, 2 runs (54 atoms, 7×7×7 k-mesh, 5 steps): 4.5 to 4.6 min each on 16 vCPUs (Intel Xeon)."]}}